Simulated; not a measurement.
{"formula": "CuTa2O6", "space_group": "Pmmm", "property": "refractive index and optical absorption", "method": {"name": "r²SCAN by independent particles, moved to HSE06's gap, without excitons, local fields, phonons or spin–orbit coupling", "program": "dft", "known_error": "We have no test on magnets, and in our tests on 54 other crystals with direct gaps over 1.2 eV, it missed the refractive index measured below the gap by 3% on average."}, "notes": ["The onsets share the error of HSE06's gap. In our tests on nine magnetic oxides of copper, HSE06's gap was always wider than the measured one, by 1.4 eV on average.", "Coordinates of k are in the reciprocal axes of the conventional cell.", "The remaining notes are on the crystal's structure and ground state.", "r²SCAN can choose the wrong magnetic order, or give one to a crystal that really has none."], "caution": "Some of these results are doubtful; see the notes after them.", "values": {"refractive_index_at_long_wavelengths": 2.14, "electronic_permittivity": 4.6, "refractive_index_at_589_nm": 2.2, "refractive_index_at_589_nm_by_polarisation": {"along a": 2.24, "along b": 2.24, "along c": 2.12}, "birefringence_at_long_wavelengths": 0.108, "birefringence_at_589_nm": 0.119, "abbe_number": 27, "onset_of_direct_absorption_at_1_per_μm_eV": 3.76, "onset_above_band_gap_eV": 0.54, "onset_of_direct_absorption_at_10_per_μm_eV": 3.9, "direct_absorption_at_589_nm_per_μm": 0, "efficiency_of_an_ideal_solar_cell_0.5_μm_thick_by_direct_absorption_percent": 0.8}, "structure": {"cell": {"a": 7.494, "b": 7.509, "c": 7.553}, "sites": [["Cu", "1a", 0, 0, 0], ["Cu", "1b", 0.5, 0, 0], ["Cu", "1c", 0, 0, 0.5], ["Cu", "1h", 0.5, 0.5, 0.5], ["Ta", "8A", 0.2487, 0.255, 0.2501], ["O", "4u", 0, 0.2989, 0.2952], ["O", "4v", 0.5, 0.1811, 0.1875], ["O", "4w", 0.1929, 0, 0.322], ["O", "4x", 0.2966, 0.5, 0.1942], ["O", "4y", 0.186, 0.1843, 0], ["O", "4z", 0.321, 0.3091, 0.5]], "relaxed_in": "r²SCAN", "starting_structure": "a calculated one from the Materials Project"}, "ground_state": {"method": "r²SCAN", "program": "dft", "energy_above_hull_meV_per_atom": 6, "magnetic_order": "ferrimagnetic"}, "notes_on_the_results": {"notes": ["Every transition is moved up by 2.12 eV, which makes the least direct gap 3.37 eV, as in HSE06. The band gap in HSE06 is 3.22 eV, and without a phonon or the flip of a spin nothing is absorbed between the two.", "The transition across r²SCAN's least direct gap, at the zone-boundary point k = (0, 0, 0.5), is weak: its Kane energy 2|p|²/m is 0.02 eV, as a mean over polarisations (0.00 along a, 0.07 along b and 0.00 along c). The first transition at that point whose mean Kane energy is 1 eV or more lies 1.76 eV higher.", "Direct absorption that is under 1 per μm, but can still matter in a thick piece, begins at the least direct gap of 3.37 eV.", "Some polarisation reaches 1 per μm at 3.67 eV, and at 3.76 eV all of them do, a spread of 0.09 eV. By axis, it is first reached at 3.73 eV along a, 3.76 eV along b and 3.67 eV along c. In between, the strongest absorption falls back to 1.0 per μm, at 3.73 eV.", "Up to 10 eV, the mean ε₂, smoothed by 0.1 eV, has peaks of 0.81 at 3.9 eV and 6.5 at 8.0 eV.", "The shift exceeds the gap that it corrects, so the strength of the absorption near the edge is uncertain. Where that absorption is strong, the index is uncertain too, even at long wavelengths. In a magnet one shift for all transitions is crude, and those within an ion's own shell, which colour many such crystals, are missing.", "The remaining notes are on the crystal's structure and ground state.", "Without a U, the gap in r²SCAN of a compound with moments on an open d shell can be several times too narrow."]}, "run_times": {"this_property": ["HSE06 single point with band energies (36 atoms, 3×3×3 k-mesh, bands at 7 k-points, spin-polarised): 70 s on 32 vCPUs (AMD EPYC).", "r²SCAN single point with independent-particle optics (36 atoms, 96 k-points, 48-point k-mesh for the optics, 300 bands, k·p interpolation between the k-points, spin-polarised): 2.0 min on 16 vCPUs (AMD EPYC).", "r²SCAN single point with independent-particle optics (36 atoms, 96 k-points, 1 k-point for the optics, 85 empty bands, spin-polarised): 96 s on 16 vCPUs (AMD EPYC).", "Together these used 95 vCPU-minutes."]}}